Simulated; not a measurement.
{"formula": "Ba3Ag3Zn8", "space_group": "Immm", "property": "plasma frequency and Fermi velocity", "method": {"name": "r²SCAN", "program": "The DFT code and BoltzTraP2 26.3.1", "known_error": "In our tests on 28 metals, its plasma frequencies missed the measured ones by 13% in the median and were mostly too high, most of all in the magnets Fe and FeSn, at 1.7 and 2.6 times the measured."}, "notes": ["BoltzTraP2 interpolated the bands from 1840 irreducible k-points. The sums over the Fermi surface are at 300 K, without spin–orbit coupling. The plasma frequency is Drude's, unscreened. All electrons are taken to have one mean free path λ, which isn't calculated. Correlations that make electrons heavier are left out."], "caution": "The crystal's structure or ground state is in some doubt; see the notes after the results.", "values": {"plasma_frequency_eV": 3.67, "rms_fermi_velocity_1e5_m_per_s": 4.89, "resistivity_times_mean_free_path_1e-16_ohm_m2": 20.1, "lowest_plasma_frequency_eV": 2.59, "highest_plasma_frequency_eV": 4.46, "resistivity_times_mean_free_path_along_best_axis_1e-16_ohm_m2": 15.1, "resistivity_times_mean_free_path_along_worst_axis_1e-16_ohm_m2": 30.7}, "structure": {"cell": {"a": 4.51, "b": 11.455, "c": 12.804}, "sites": [["Ba", "2a", 0, 0, 0], ["Ba", "4i", 0, 0, 0.3111], ["Ag", "2d", 0.5, 0, 0.5], ["Ag", "4h", 0, 0.2606, 0.5], ["Zn", "8l", 0, 0.2844, 0.1031], ["Zn", "8l", 0, 0.299, 0.3001]], "relaxed_in": "r²SCAN", "starting_structure": "a calculated one from the Alexandria database"}, "ground_state": {"method": "r²SCAN", "program": "dft", "energy_above_hull_meV_per_atom": 92, "magnetic_order": "none"}, "notes_on_the_results": {"notes": ["The plasma frequency is 4.46 eV along c, 3.71 along a and 2.59 along b, with a root mean square of 3.67. On their own k-mesh, these sums have 0.51 states per eV and atom at the Fermi level.", "The resistivity times λ is 15.1 × 10⁻¹⁶ Ω m² along c, 19.8 along a and 30.7 along b, with a harmonic mean of 20.1.", "The remaining notes are on the crystal's structure and ground state.", "The crystal's relaxation moved far from the starting structure."]}, "run_times": {"this_property": ["r²SCAN single point with band energies, 10 runs (14 atoms, 135 k-points): from 18 s (bands at 54 k-points) to 93 s (bands at 755 k-points) on 16 vCPUs, summing to 8.8 min.", "BoltzTraP2, band interpolation and Boltzmann transport, 5 runs (14 atoms, 9 bands): from 5 s (54 irreducible k-points) to 20 s (1,840 irreducible k-points) on 4 vCPUs (Intel Xeon), summing to 45 s.", "Together these used 2.4 vCPU-hours."]}}